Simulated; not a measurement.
{"material": "amorphous Hf₀.₆Al₀.₄O₁.₃₁N₀.₃₃ on 4H-SiC", "family": "amorphous insulators on GaN and silicon carbide", "design": {"channel": "4H-SiC", "host": "Hf", "guest": "Al", "share": 0.4, "nitrogen": 0.2}, "what": "one cell of amorphous Hf₀.₆Al₀.₄O₁.₃₁N₀.₃₃", "formula": "Al17Hf25N13O56", "method": "Quenched from the melt with the learned potential PET-MAD, which also gave the vibrations, and relaxed with its cell in r²SCAN (our DFT code). The gap with vibrations is from one snapshot, so its difference from the gap at rest is noisy. A gap is at Γ. It passes over one filled level for every 20 anions, and up to as many empty ones that are spread over fewer than ten atoms. The optical permittivity is from r²SCAN in VASP.", "check_against_measurements": {"summary": "Barriers for holes were compared with 18 photoemission values from three groups, mostly of simple oxides on GaN. A change of insulator within one group's values was 0.63 eV off, against 1.03 eV for predicting no change, but among the metal oxides alone it was hardly better than predicting no change. Barriers for electrons failed the same check (1.6 eV off, no better than no change), and oxynitrides, the interface's own dipole and the other properties are unchecked.", "properties": {"barrier for holes": {"bar": "missed, with an error in a change of 0.63 eV, where 0.5 was allowed and predicting no change gives 1.03", "least_change_taken_as_resolved": "0.65 eV"}}, "failed": {"barrier for electrons": "an error in a change of 1.63 eV, against a bar of 0.50 and 1.60 for predicting no change"}}, "known_limit": "Against 12 measured cases on GaN and SiC, ten of this method's conduction edges were within about 0.8 eV, as often high as low. MgO's was about 3 eV too low, and that of an oxide of Al and Ti 1.5 eV too high. So a change in the barrier for electrons between insulators was no better than predicting none.", "caveats": ["By our own rule, a cell is partly crystallised if its cations' strongest Bragg peak is over half a perfect crystal's. Glassy ones have 0.15 to 0.4 of it, and some lie between.", "The hybrid's gaps of these glasses can miss those of real films by about 2 eV either way. Silica's is 9.9 eV against a measured 8.9 (Afanas'ev and Stesmans, 2000), and MgO's barriers on GaN are 2.3 eV for holes and 0.1 for electrons, against a measured 1.2 and 2.8 (Supardan and colleagues, 2019)."], "quench_ps": 13.8, "partly_crystallised": false, "density_g_cm3": 6.906, "optical_permittivity_zz": 4.01, "gap_ev": {"r2scan": 3.681, "hse06": 4.554, "dielectric_dependent_pbe0": 5.292, "dielectric_dependent_pbe0_with_vibrations": 5.066}, "cations": {"Al": {"anions_around": 4.176, "median_bond_angstrom": 1.805}, "Hf": {"anions_around": 6.16, "median_bond_angstrom": 2.121}}, "largest_force_left_ev_angstrom": 0.03, "structure_from_learned_potential": {"lattice_angstrom": [[11.294, 0.0, 0.0], [0.0, 11.294, 0.0], [0.0, 0.0, 11.294]], "sites_fractional": [["Al", 0.6857, 0.2785, 0.7129], ["O", 0.754, 0.808, 0.8111], ["Hf", 0.0362, 0.8812, 0.562], ["O", 0.68, 0.745, 0.3092], ["Hf", 0.0137, 0.4674, 0.0878], ["Al", 0.6815, 0.8044, 0.9485], ["Al", 0.4257, 0.7031, 0.8363], ["O", 0.0847, 0.8737, 0.1505], ["O", 0.0256, 0.4322, 0.5303], ["N", 0.0929, 0.6262, 0.0906], ["O", 0.859, 0.011, 0.2239], ["Hf", 0.2424, 0.1036, 0.5527], ["Hf", 0.699, 0.3288, 0.4777], ["O", 0.2717, 0.9791, 0.2603], ["O", 0.0593, 0.6398, 0.8093], ["N", 0.8225, 0.2884, 0.6189], ["O", 0.8559, 0.9147, 0.4861], ["Hf", 0.4971, 0.9656, 0.8258], ["O", 0.8668, 0.5417, 0.6867], ["Al", 0.3924, 0.1542, 0.9717], ["O", 0.6274, 0.9811, 0.6974], ["N", 0.0928, 0.8053, 0.4067], ["Al", 0.1157, 0.2613, 0.317], ["Hf", 0.7569, 0.8575, 0.6348], ["O", 0.891, 0.7925, 0.236], ["O", 0.9758, 0.5337, 0.2723], ["O", 0.4555, 0.9708, 0.1246], ["O", 0.3007, 0.767, 0.0729], ["O", 0.381, 0.5421, 0.1251], ["O", 0.9638, 0.3071, 0.338], ["Hf", 0.7562, 0.8993, 0.3316], ["Hf", 0.5653, 0.7399, 0.436], ["O", 0.2656, 0.1367, 0.074], ["O", 0.3516, 0.0134, 0.9107], ["O", 0.6061, 0.2091, 0.5902], ["Al", 0.747, 0.5622, 0.5845], ["Al", 0.6074, 0.0348, 0.0937], ["O", 0.3513, 0.2957, 0.9207], ["Hf", 0.1442, 0.7236, 0.953], ["N", 0.1423, 0.3668, 0.0051], ["N", 0.2058, 0.2448, 0.4476], ["O", 0.3722, 0.3872, 0.5149], ["Hf", 0.4493, 0.9519, 0.3079], ["Al", 0.8977, 0.1884, 0.729], ["O", 0.2168, 0.5758, 0.5519], ["O", 0.9363, 0.2896, 0.0908], ["Al", 0.291, 0.8868, 0.6633], ["Hf", 0.0466, 0.9878, 0.8468], ["Hf", 0.1048, 0.9731, 0.3027], ["Hf", 0.268, 0.7224, 0.4524], ["O", 0.8008, 0.4817, 0.4546], ["Al", 0.6694, 0.2168, 0.9386], ["N", 0.5496, 0.3892, 0.3774], ["O", 0.4528, 0.2846, 0.1705], ["Hf", 0.3138, 0.3879, 0.0918], ["Hf", 0.203, 0.3932, 0.5663], ["Al", 0.9429, 0.449, 0.3971], ["O", 0.9692, 0.8164, 0.9253], ["Hf", 0.1874, 0.3121, 0.8325], ["O", 0.9363, 0.0389, 0.715], ["O", 0.2234, 0.6463, 0.2961], ["O", 0.3948, 0.0407, 0.6743], ["O", 0.4422, 0.6231, 0.4981], ["O", 0.178, 0.8968, 0.9267], ["N", 0.6901, 0.7088, 0.5722], ["O", 0.2732, 0.6686, 0.8417], ["O", 0.7182, 0.933, 0.0341], ["N", 0.2324, 0.3521, 0.2461], ["O", 0.7776, 0.7138, 0.0289], ["N", 0.551, 0.1073, 0.9484], ["O", 0.8993, 0.5233, 0.9691], ["O", 0.9258, 0.7879, 0.6725], ["O", 0.7009, 0.2033, 0.0977], ["Hf", 0.0501, 0.699, 0.251], ["N", 0.6249, 0.4528, 0.6226], ["O", 0.3188, 0.9042, 0.5063], ["Hf", 0.0898, 0.1857, 0.054], ["Hf", 0.883, 0.6719, 0.8221], ["O", 0.2357, 0.2379, 0.6722], ["O", 0.7698, 0.1861, 0.8228], ["O", 0.0049, 0.3067, 0.7582], ["Hf", 0.6161, 0.3429, 0.2081], ["O", 0.625, 0.0083, 0.2508], ["O", 0.1622, 0.981, 0.6848], ["O", 0.6196, 0.3416, 0.8444], ["O", 0.7086, 0.5751, 0.8619], ["O", 0.412, 0.1184, 0.4272], ["O", 0.4737, 0.5658, 0.8049], ["O", 0.1948, 0.4599, 0.7362], ["Al", 0.344, 0.6761, 0.1953], ["Hf", 0.3705, 0.2928, 0.357], ["O", 0.0913, 0.0353, 0.4753], ["N", 0.0599, 0.1351, 0.2294], ["Hf", 0.8968, 0.8855, 0.0824], ["N", 0.5904, 0.9199, 0.456], ["Al", 0.6, 0.4902, 0.7879], ["O", 0.1854, 0.7689, 0.6351], ["Al", 0.4959, 0.4792, 0.5158], ["Al", 0.9336, 0.4031, 0.6558], ["Hf", 0.5301, 0.0523, 0.5607], ["Al", 0.7527, 0.5593, 0.0114], ["N", 0.4179, 0.7743, 0.3129], ["O", 0.1221, 0.1457, 0.8775], ["O", 0.6818, 0.4685, 0.1118], ["O", 0.7377, 0.2559, 0.3192], ["Al", 0.1861, 0.6216, 0.7109], ["O", 0.9704, 0.0415, 0.0053], ["O", 0.4108, 0.8233, 0.7359], ["Hf", 0.2827, 0.9442, 0.0709], ["Hf", 0.8739, 0.1899, 0.2198], ["O", 0.529, 0.8052, 0.9176]]}, "structure_after_r2scan": {"lattice_angstrom": [[11.445, 0.046, -0.188], [0.046, 11.208, -0.134], [-0.188, -0.134, 11.249]], "sites_fractional": [["Al", 0.6883, 0.2901, 0.708], ["O", 0.7563, 0.8083, 0.8097], ["Hf", 0.029, 0.8813, 0.5598], ["O", 0.6741, 0.7431, 0.3007], ["Hf", 0.0085, 0.4665, 0.0869], ["Al", 0.6811, 0.8035, 0.9423], ["Al", 0.4234, 0.7057, 0.8301], ["O", 0.0739, 0.8672, 0.1599], ["O", 0.0327, 0.4307, 0.5334], ["N", 0.0892, 0.6237, 0.092], ["O", 0.8569, 0.0097, 0.2255], ["Hf", 0.2374, 0.0961, 0.5649], ["Hf", 0.705, 0.3271, 0.4738], ["O", 0.2799, 0.9786, 0.2533], ["O", 0.0603, 0.6384, 0.8131], ["N", 0.8252, 0.2914, 0.6177], ["O", 0.8544, 0.9114, 0.4869], ["Hf", 0.4945, 0.9704, 0.8184], ["O", 0.8693, 0.5428, 0.6885], ["Al", 0.3911, 0.1572, 0.9698], ["O", 0.626, 0.9801, 0.6979], ["N", 0.0926, 0.803, 0.4085], ["Al", 0.123, 0.2555, 0.3208], ["Hf", 0.7567, 0.8593, 0.6349], ["O", 0.8849, 0.7874, 0.2381], ["O", 0.9767, 0.5287, 0.2731], ["O", 0.4631, 0.9752, 0.1162], ["O", 0.2959, 0.7685, 0.0786], ["O", 0.3797, 0.5412, 0.1333], ["O", 0.9719, 0.301, 0.3426], ["Hf", 0.7563, 0.8955, 0.3292], ["Hf", 0.5666, 0.7369, 0.4295], ["O", 0.2666, 0.1382, 0.072], ["O", 0.3499, 0.0156, 0.9038], ["O", 0.6153, 0.2091, 0.583], ["Al", 0.7502, 0.5617, 0.5843], ["Al", 0.6127, 0.041, 0.0887], ["O", 0.3444, 0.2986, 0.9245], ["Hf", 0.1445, 0.7244, 0.9607], ["N", 0.1386, 0.364, 0.0122], ["N", 0.2194, 0.2319, 0.4495], ["O", 0.3808, 0.3805, 0.5217], ["Hf", 0.4611, 0.9553, 0.2993], ["Al", 0.8946, 0.193, 0.7323], ["O", 0.2272, 0.5717, 0.5568], ["O", 0.937, 0.2869, 0.0927], ["Al", 0.2728, 0.8779, 0.6713], ["Hf", 0.0359, 0.9833, 0.8495], ["Hf", 0.1186, 0.9702, 0.3058], ["Hf", 0.2701, 0.7196, 0.4569], ["O", 0.807, 0.4799, 0.4552], ["Al", 0.6646, 0.2209, 0.9318], ["N", 0.552, 0.3893, 0.3763], ["O", 0.4542, 0.2835, 0.1688], ["Hf", 0.3093, 0.3868, 0.099], ["Hf", 0.2126, 0.389, 0.569], ["Al", 0.9468, 0.4457, 0.3985], ["O", 0.9707, 0.8142, 0.9302], ["Hf", 0.1788, 0.3122, 0.8367], ["O", 0.9293, 0.042, 0.7159], ["O", 0.2238, 0.6474, 0.2986], ["O", 0.4016, 0.0553, 0.671], ["O", 0.4447, 0.6212, 0.4935], ["O", 0.1733, 0.9004, 0.9328], ["N", 0.6934, 0.7086, 0.5684], ["O", 0.2734, 0.6734, 0.8455], ["O", 0.7174, 0.9354, 0.0287], ["N", 0.2375, 0.3481, 0.255], ["O", 0.7817, 0.7175, 0.0263], ["N", 0.5475, 0.1122, 0.9423], ["O", 0.8932, 0.5207, 0.9654], ["O", 0.9266, 0.794, 0.6786], ["O", 0.6979, 0.2032, 0.093], ["Hf", 0.0457, 0.6981, 0.2551], ["N", 0.6314, 0.4522, 0.6214], ["O", 0.301, 0.9072, 0.5178], ["Hf", 0.0888, 0.1828, 0.0552], ["Hf", 0.8853, 0.6735, 0.825], ["O", 0.2268, 0.2364, 0.6779], ["O", 0.7682, 0.1957, 0.821], ["O", 0.0016, 0.3109, 0.7646], ["Hf", 0.6161, 0.347, 0.2041], ["O", 0.631, 0.0093, 0.2467], ["O", 0.1546, 0.9797, 0.6932], ["O", 0.6144, 0.3466, 0.8387], ["O", 0.6991, 0.5826, 0.8627], ["O", 0.4329, 0.1129, 0.4095], ["O", 0.4676, 0.5698, 0.7815], ["O", 0.1932, 0.4582, 0.7397], ["Al", 0.3411, 0.6786, 0.2009], ["Hf", 0.3789, 0.2864, 0.3589], ["O", 0.0858, 0.0343, 0.4778], ["N", 0.0646, 0.1283, 0.229], ["Hf", 0.8943, 0.8832, 0.0863], ["N", 0.5942, 0.9184, 0.4536], ["Al", 0.5953, 0.4955, 0.783], ["O", 0.173, 0.7624, 0.6373], ["Al", 0.4992, 0.4773, 0.5164], ["Al", 0.9388, 0.4045, 0.6548], ["Hf", 0.5338, 0.0557, 0.5582], ["Al", 0.7508, 0.5616, 0.0101], ["N", 0.4161, 0.7789, 0.3172], ["O", 0.1128, 0.1438, 0.8788], ["O", 0.6816, 0.4712, 0.109], ["O", 0.7447, 0.2647, 0.3119], ["Al", 0.1842, 0.6187, 0.7153], ["O", 0.9656, 0.0403, 0.0073], ["O", 0.4019, 0.8265, 0.7327], ["Hf", 0.2925, 0.9487, 0.0651], ["Hf", 0.879, 0.1874, 0.2191], ["O", 0.5296, 0.8061, 0.9101]]}, "run_times": ["r²SCAN and HSE06 on the channel's crystal in our DFT code (8 atoms): 8 s on 16 vCPUs (Intel Xeon).", "melt, quench and vibrations of the glass with PET-MAD, 6 runs (111 atoms): 2,793 to 2,860 s each on 4 vCPUs (AMD EPYC).", "r²SCAN relaxation of the glass in our DFT code, 6 runs (111 atoms): 184 to 657 s each on 16 vCPUs (Intel Xeon).", "levels of the glass in our DFT code, once with HSE06 and twice with dielectric-dependent PBE0, 6 runs (111 atoms): 548 to 743 s each on 16 vCPUs (Intel Xeon).", "melt and quench of the insulator on the channel with PET-MAD, 10 runs (284 atoms): 650 to 2,319 s each on 16 vCPUs (AMD EPYC, Intel Xeon).", "r²SCAN relaxation of the stack in our DFT code, 10 runs (380 atoms): 240 to 732 s each on 16 vCPUs (Intel Xeon)."]}